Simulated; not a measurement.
{"formula": "CaZn3", "space_group": "R-3m", "property": "relaxed structure and formation energy", "method": {"name": "r²SCAN", "program": "dft", "known_error": "On alloys and other crystals with few anions or none in our tests, it missed measured formation enthalpies by 0.05 eV per atom and volumes by 1.5% on average. Its competing phases and elements may have used any of our builds. Put on one zero, their energies agreed within 0.13 meV per atom in nine of ten, but about one magnetic run in fifty ended in another state."}, "notes": ["A learned potential took the relaxation's first steps, and DFT finished it. No distortion of lower symmetry was looked for, except any that an order of spins or orbitals brings, so the crystal may be unstable against one.", "The hull is built from a list of measured and predicted phases of these elements, in the same method. Most of those were relaxed by a learned potential and then loosely by DFT, which in a few left the potential's cell as it was.", "The states at the Fermi level are averaged over about 0.1 eV.", "A label such as Ca1 counts that element's sites, in the structure's order.", "The formation energy is relative to fcc Ca and hcp Zn."], "structure": {"cell": {"a": 5.447, "c": 25.624}, "sites": [["Ca", "3a", 0, 0, 0], ["Ca", "6c", 0, 0, 0.143], ["Zn", "3b", 0, 0, 0.5], ["Zn", "6c", 0, 0, 0.3344], ["Zn", "18h", 0.1645, 0.8355, 0.2517]], "relaxed_in": "r²SCAN", "before_relaxation": {"source": "a calculated one from the Alexandria database", "space_group": "R-3m", "cell": {"a": 5.509, "c": 26.133}, "sites": [["Ca", "3a", 0, 0, 0], ["Ca", "6c", 0, 0, 0.1429], ["Zn", "3b", 0, 0, 0.5], ["Zn", "6c", 0, 0, 0.3347], ["Zn", "18h", 0.1641, 0.8359, 0.2513]]}}, "values": {"formation_energy_eV_per_atom": -0.279, "energy_above_hull_meV_per_atom": 11, "cohesive_energy_eV_per_atom": 1.9, "band_gap_eV": 0.0, "states_at_fermi_level_per_eV_per_atom": 0.39, "unenhanced_sommerfeld_coefficient_mJ_per_K2_per_mol_of_atoms": 0.91, "density_g_per_cm3": 5.36, "volume_Å3_per_atom": 18.29, "magnetic_order": "none", "dimensions_of_bonding": 3, "is_polar": false, "nearest_neighbours_Å": {"Zn–Zn": 2.61, "Ca–Zn": 3.14}, "neighbours": {"Ca1": "18 Zn (6 at 3.14 and 12 at 3.43 Å) and 2 Ca at 3.67 Å", "Ca2": "12 Zn (6 at 3.15, 3 at 3.19 and 3 at 3.20 Å) and 4 Ca (3 at 3.37 and 1 at 3.67 Å)", "Zn1": "6 Zn at 2.70 Å and 6 Ca at 3.20 Å [icosahedron]", "Zn2": "9 Zn (3 at 2.61, 3 at 2.63 and 3 at 3.15 Å) and 3 Ca at 3.14 Å", "Zn3": "7 Zn at 2.61 to 2.76 Å and 5 Ca (2 at 3.15, 1 at 3.19 and 2 at 3.43 Å) [icosahedron]"}, "lowest_mixture_of_other_formulas": [{"formula": "CaZn2", "space_group": "Imma", "share_of_atoms": 0.5, "formation_energy_eV_per_atom": -0.318, "structure_is_from": "the Materials Project"}, {"formula": "CaZn5", "space_group": "P6/mmm", "share_of_atoms": 0.5, "formation_energy_eV_per_atom": -0.263, "structure_is_from": "the Materials Project"}], "energy_above_that_mixture_meV_per_atom": 11}, "notes_on_the_results": {"notes": ["Another structure of this formula, one from Alexandria in space group Pnma, lies 13 meV per atom above the crystal.", "No lower state came from starting with parallel or opposed spins."]}, "run_times": {"relaxation_and_ground_state": ["The learned potential PET-MAD, first guess at the structure, which DFT may not use (12 atoms): 15 s on 4 vCPUs (AMD EPYC).", "r²SCAN single point, 9 runs (12 atoms): from 6 s (200 k-points, light settings) to 25 s (500 k-points) on 4 vCPUs, summing to 2.0 min.", "r²SCAN single point, 3 runs (24 atoms, spin-polarised, light settings): from 9 s to 23 s (both of those: 98 k-points) on 16 vCPUs, summing to 51 s.", "r²SCAN relaxation (12 atoms, 196 k-points, 5 steps): 6 s on 16 vCPUs (AMD EPYC).", "r²SCAN single point with band energies (12 atoms, 196 k-points, bands at 150 k-points): 7 s on 16 vCPUs (AMD EPYC).", "Together these used 26 vCPU-minutes."]}}